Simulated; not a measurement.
{"formula": "Ni3PdCu", "space_group": "C2/m", "property": "orbital make-up of the electronic states", "method": {"name": "r²SCAN, with Löwdin's projections of the states", "program": "our DFT code", "known_error": "In our tests on 61 crystals, our DFT code and VASP agreed within 0.05 eV on a centre and 1 point on a share nine times in ten, but another choice of orbitals often changes a share by 10 to 60% of itself, and typically moves a centre by 0.1 eV, or by 0.3 for an early metal's d and 0.7 for a metal's p."}, "notes": ["Our DFT code projects the states on free atoms' orbitals, made orthogonal by Löwdin's method, and our own script averages over energy, so counts and shares are approximate.", "A shell's centre is the mean energy of the middle 80% of its filled states, over all its element's atoms, and its marks are the means around their 10% and 90% points. Its count includes its share of the bonds, so a formally empty shell has one too.", "Energies are from the Fermi level, and states are counted down to −12 eV. A shell may have gaps between its marks, so its centre is a mean and needn't be a level. Weight in a distant band can pull a mark far out, and the centre too.", "Densities of states are of both spins, and are converged to about 5%, except beside narrow peaks and in dips. Those at the Fermi level are averaged over about 0.1 eV, so beside a steep edge they take in its tail.", "The rest of the states lies in shells that aren't named, such as most elements' outer s, or in no orbital, as between the atoms. Most metals' empty p shells aren't projected on, so their neighbours' counts and shares take in part of that weight.", "The remaining notes are on the crystal's structure and ground state.", "r²SCAN can give a metal moments that are too large, or that the real one lacks, and can choose the wrong order."], "structure": {"cell": {"a": 13.141, "b": 3.52, "c": 5.152, "beta": 101.3}, "sites": [["Ni", "4i", 0.1028, 0, 0.0506], ["Ni", "4i", 0.295, 0, 0.139], ["Ni", "4i", 0.2993, 0, 0.6626], ["Pd", "4i", 0.1041, 0, 0.5515], ["Cu", "4i", 0.4992, 0, 0.2359]], "relaxed_in": "r²SCAN", "starting_structure": "a calculated one from the Alexandria database"}, "values": {"filled_shells": {"Ni 3d": {"electrons_per_atom": 8.8, "centre_eV": -2.09, "lower_mark_eV": -4.1, "upper_mark_eV": -0.6}, "Pd 4d": {"electrons_per_atom": 9.4, "centre_eV": -3.41, "lower_mark_eV": -5.2, "upper_mark_eV": -1.0}, "Cu 3d": {"electrons_per_atom": 9.8, "centre_eV": -2.73, "lower_mark_eV": -4.4, "upper_mark_eV": -1.2}}, "states_at_the_fermi_level_per_eV_per_atom": 0.96, "mean_states_per_eV_per_atom_in_ranges_from_the_fermi_level": {"−1.5 to 0 eV": 1.79, "−0.3 to 0 eV": 1.05, "0 to 0.3 eV": 0.99, "0 to 1.5 eV": 0.54}, "shares_at_the_fermi_level_percent": {"Ni 3d": 74, "Pd 4d": 10, "Cu 3d": 5, "the rest": 11}, "states_at_the_fermi_level_per_eV_per_atom_of_its_element": {"Ni 3d": 1.19, "Pd 4d": 0.48, "Cu 3d": 0.26}}, "ground_state": {"method": "r²SCAN", "program": "our DFT code", "energy_above_hull_meV_per_atom": 81, "magnetic_order": "ferromagnetic"}, "notes_on_the_results": {"notes": ["Within 1.5 eV of the Fermi level the density of states, per eV and atom and averaged over about 0.1 eV, is highest (2.82) at −1.05 eV. Within 1.5 eV of the Fermi level it is lowest (0.27) at +1.40 eV."]}, "run_times": {"this_property": ["Our DFT code, r²SCAN single point with density of states (10 atoms, 847 k-points, 4,693-point k-mesh for the density of states, spin-polarised): 4.7 min on 16 vCPUs (Intel Xeon)."]}}